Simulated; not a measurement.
{"formula": "Sc5Hf2Zr5", "space_group": "P-1", "property": "electric field gradients and quadrupole couplings", "method": {"name": "r²SCAN", "program": "dft", "known_error": "In our tests on 74 crystals, 83 quadrupole couplings of various elements lay typically 10% from the measured ones, and within 25% four times in five, though small ones can be far off."}, "notes": ["The gradients are for atoms at rest. Vzz is the tensor's principal value of largest size. A coupling is the size of eQVzz/h, for the isotope's tabulated quadrupole moment Q (Stone, IAEA, INDC(NDS)-0833, 2021). A site's number counts its element's sites in the structure's order.", "Spin–orbit coupling is left out, which can move the gradients at and beside Hf. In our tests it moved some heavy elements' by next to nothing, and Bi's in Bi₂Se₃ by over half."], "caution": "Some of these results are doubtful; see the notes after them.", "values": {"sites": {"Sc1": {"Vzz_1e21_V_per_m2": 2.19, "asymmetry": 0.35, "Vzz_axis": "at 13° to its shortest bond (to Sc)", "isotope": "45Sc", "quadrupole_coupling_size_MHz": 11.7, "highest_NQR_line_MHz": 2.47}, "Sc2": {"Vzz_1e21_V_per_m2": 2.18, "asymmetry": 0.05, "Vzz_axis": "at 27° to its shortest bond (to Sc)", "isotope": "45Sc", "quadrupole_coupling_size_MHz": 11.6, "highest_NQR_line_MHz": 2.48}, "Sc3": {"Vzz_1e21_V_per_m2": 1.05, "asymmetry": 0.43, "Vzz_axis": "at 24° to its shortest bond (to Zr)", "isotope": "45Sc", "quadrupole_coupling_size_MHz": 5.6, "highest_NQR_line_MHz": 1.18}, "Hf": {"Vzz_1e21_V_per_m2": 7.55, "asymmetry": 0.31, "isotope": "177Hf", "quadrupole_coupling_size_MHz": 615, "highest_NQR_line_MHz": 130}, "Zr1": {"Vzz_1e21_V_per_m2": 3.43, "asymmetry": 0.34, "isotope": "91Zr", "quadrupole_coupling_size_MHz": 14.6, "highest_NQR_line_MHz": 4.28}, "Zr2": {"Vzz_1e21_V_per_m2": 4.08, "asymmetry": 0.2, "isotope": "91Zr", "quadrupole_coupling_size_MHz": 17.4, "highest_NQR_line_MHz": 5.17}, "Zr3": {"Vzz_1e21_V_per_m2": 4.41, "asymmetry": 0.16, "isotope": "91Zr", "quadrupole_coupling_size_MHz": 18.8, "highest_NQR_line_MHz": 5.6}}}, "structure": {"cell": {"a": 5.633, "b": 5.634, "c": 10.299, "alpha": 89.92, "beta": 89.86, "gamma": 60.03}, "sites": [["Sc", "1a", 0, 0, 0], ["Sc", "2i", 0.0004, 0.6668, 0.2488], ["Sc", "2i", 0.3384, 0.3293, 0.5001], ["Hf", "2i", 0.3343, 0.9989, 0.2481], ["Zr", "1b", 0, 0, 0.5], ["Zr", "2i", 0.3345, 0.6673, 0.7518], ["Zr", "2i", 0.3438, 0.3261, 0.9997]], "relaxed_in": "r²SCAN", "starting_structure": "a calculated one from the Alexandria database"}, "ground_state": {"method": "r²SCAN", "program": "dft", "energy_above_hull_meV_per_atom": 58, "magnetic_order": "none"}, "notes_on_the_results": {"notes": ["At Hf, Zr1, Zr2 and Zr3, a coarser mesh of k-points may change the gradient by up to a quarter, or by 0.04 × 10²¹ V/m² where it is small."]}, "run_times": {"this_property": ["r²SCAN single point with electric field gradients, 2 runs (12 atoms): 23 s (360 k-points) and 73 s (840 k-points) on 16 vCPUs (AMD EPYC)."]}}